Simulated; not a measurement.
{"formula": "Cs2NaRuOF5", "space_group": "I4mm", "property": "band gap", "method": {"name": "HSE06, without phonons or spin–orbit coupling", "program": "dft", "known_error": "In our one test on a magnet of a 4d or 5d metal HSE06's gap was about 2 eV wider than the measured one, and in 44 magnetic insulators of 3d metals it missed by 0.7 eV on average."}, "notes": ["Whether the gap is direct is judged in the zone of the magnetic cell, which is twice as large as the crystal's primitive cell and folds its bands.", "Excitations within a partly filled d shell can absorb light far below this gap.", "The remaining notes are on the crystal's structure and ground state.", "r²SCAN can choose the wrong magnetic order, or give one to a crystal that really has none."], "caution": "The crystal's structure or ground state is in some doubt; see the notes after the results.", "structure": {"cell": {"a": 6.23, "c": 8.674}, "sites": [["Cs", "4b", 0, 0.5, 0], ["Na", "2a", 0, 0, 0.25], ["Ru", "2a", 0, 0, 0.7398], ["O", "2a", 0, 0, 0.5353], ["F", "2a", 0, 0, 0.9784], ["F", "8c", 0.229, 0.229, 0.7513]], "relaxed_in": "r²SCAN", "starting_structure": "a calculated one from the Open Quantum Materials Database"}, "values": {"band_gap_eV": 3.36, "gap_type": "direct", "least_direct_gap_eV": 3.36}, "ground_state": {"method": "r²SCAN", "program": "dft", "energy_above_hull_meV_per_atom": 5, "band_gap_eV": 1.63, "magnetic_order": "antiferromagnetic"}, "notes_on_the_results": {"notes": ["The remaining notes are on the crystal's structure and ground state.", "The ground state leaves out spin–orbit coupling, which is strong on Ru, and can change or remove the moments, and with them the order and any gap."]}, "run_times": {"this_property": ["HSE06 single point (20 atoms, 32 k-points, spin-polarised): 55 s on 16 vCPUs (Intel Xeon)."]}}